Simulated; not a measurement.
{"formula": "Cd2SiF8", "space_group": "C2/m", "property": "refractive index and optical absorption", "method": {"name": "r²SCAN by independent particles, moved to HSE06's gap, without excitons, local fields, phonons or spin–orbit coupling", "program": "dft", "known_error": "In our tests on 54 crystals with direct gaps over 1.2 eV, it missed the refractive index measured below the gap by 3% on average, while Abbe numbers were about a quarter too high, and absorption near the edge was often only half the measured."}, "notes": ["The onsets rest on HSE06's gap, which is too narrow in such halides, and leave out excitons, which lower a real edge and so take back part of that error. In our tests on five, that gap lay from 1.5 eV under the measured edge of absorption to 0.3 above it.", "The remaining notes are on the crystal's structure and ground state.", "The gap of a halide in r²SCAN is typically 25 to 35% too narrow, by our tests."], "structure": {"cell": {"a": 9.093, "b": 6.888, "c": 4.424, "beta": 98.04}, "sites": [["Cd", "4i", 0.3513, 0, 0.1964], ["Si", "2a", 0, 0, 0], ["F", "4i", 0.1207, 0, 0.3235], ["F", "4i", 0.4008, 0, 0.7118], ["F", "8j", 0.1074, 0.1726, 0.8635]], "relaxed_in": "r²SCAN", "starting_structure": "a calculated one from the Alexandria database"}, "values": {"refractive_index_at_long_wavelengths": 1.49, "electronic_permittivity": 2.21, "refractive_index_at_589_nm": 1.49, "refractive_index_at_589_nm_by_polarisation": {"along b": 1.48, "nearly perpendicular to the ab plane": 1.5, "at 9° from a": 1.51}, "birefringence_at_long_wavelengths": 0.027, "birefringence_at_589_nm": 0.029, "abbe_number": 87, "onset_of_direct_absorption_at_1_per_μm_eV": 6.93, "onset_above_band_gap_eV": 0.79, "onset_of_direct_absorption_at_10_per_μm_eV": 7.57, "direct_absorption_at_589_nm_per_μm": 0, "efficiency_of_an_ideal_solar_cell_0.5_μm_thick_by_direct_absorption_percent": 0.0}, "ground_state": {"method": "r²SCAN", "program": "dft", "energy_above_hull_meV_per_atom": 48, "magnetic_order": "none"}, "notes_on_the_results": {"notes": ["Every transition is moved up by 1.47 eV, which makes the least direct gap 6.81 eV, as in HSE06. The band gap in HSE06 is 6.14 eV, and without phonons nothing is absorbed between the two.", "The transition across r²SCAN's least direct gap, at Γ, is forbidden or nearly so: its Kane energy 2|p|²/m is under 0.01 eV. The first transition at that point whose mean Kane energy is 1 eV or more lies 0.11 eV higher.", "Some polarisation reaches 1 per μm at 6.90 eV, and at 7.00 eV all of them do, a spread of 0.10 eV. The first polarisation lies along c and the last at 12° from a, 70° apart.", "Up to 14 eV, the mean ε₂, smoothed by 0.1 eV, has peaks of 0.94 at 8.5 eV, 0.95 at 10.0 eV and 1.5 at 13.6 eV."]}, "run_times": {"this_property": ["HSE06 single point with band energies (11 atoms, 45 k-points, bands at 6 k-points): 6 s on 16 vCPUs (AMD EPYC).", "r²SCAN single point with independent-particle optics (11 atoms, 128 k-points, 82 bands, k·p interpolation between the k-points): 53 s on 4 vCPUs (Intel Xeon).", "r²SCAN single point with independent-particle optics (11 atoms, 128 k-points, 1 k-point for the optics, 21 empty bands): 21 s on 4 vCPUs (Intel Xeon).", "Together these used 6.5 vCPU-minutes."]}}